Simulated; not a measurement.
{"what": "The passage of one Mn atom through monolayer h-BN with no defect.", "series": ["Metals through monolayer h-BN with no defect (the metal changes)", "Mn through monolayer h-BN with no defect, under biaxial tension (the strain changes)", "Mn through openings in monolayer h-BN (the opening changes)", "Mn through sheets with no defect (the sheet changes)"], "method": "Plane-wave PAW DFT in our DFT code, with a smooth cutoff about 510 eV, Gaussian smearing of 0.01 eV, a dipole correction and a search for lower electronic states at each minimum and top. Structures, and every value that names no other method, are from r²SCAN+rVV10 on Γ alone, at its own lattice constant. The values of HSE06+rVV10, rev-vdW-DF2, RPBE are single points at those structures, and not their own minima or saddles. HSE06's rVV10 has our DFT code's own fitted damping. RPBE has no dispersion. The periodic cell is neutral, with one guest, and the sheet free-standing, with no substrate, metal film or field. Energies are static, with no zero-point or thermal terms, and with collinear spin and no spin–orbit coupling.", "search": "The learned potential PET-MAD-S 1.6 proposed the structures: it dropped the atom on up to ten spots of each face (or of one, where they're alike) and put it at 16 random places in the sheet, all within 2.3 Å of the cell's middle, and relaxed 8 ways through, of which 2 had their minima relaxed in DFT. The minima and tops given here were then relaxed in r²SCAN+rVV10, with every atom free and the cell fixed, the tops by a climbing elastic band. The atom was also dropped on any of the usual sites that those lacked in r²SCAN+rVV10 itself. The path is the lowest over all those hops, which may be joined through copies by symmetry. Hops that looked far lower than the highest weren't climbed. No path was tried on which the atom stays behind in place of one of the sheet's, so a lower route may exist.", "lab_check": "The barriers are unchecked, as we found no measured one for a metal's passage through a known opening. Against related measurements, mostly on supported sheets or bulk crystals, r²SCAN+rVV10 missed two of our marks. Taking a top under the free atom's energy plus 0.3 eV as passable, it gave 4 of 5 reported outcomes (3 of them inferred with DFT's help), but not the only one that was blocked, Au at bilayer silica. For K on graphene it gave a binding 46% (0.46 eV) stronger, and a height just over 7% lower, than those on graphite, against marks of 25% and 7%. It met our marks on 6 bond lengths in graphene's holes (1.2% off on average; 4 are EXAFS fits of N-doped carbon powders) and on adatoms' sites and magnetism (5 of 6 right, but not Co's site).", "known_errors": "The search can miss a lower path or minimum. A second one, with other random starts and twice the effort, moved 5 of 58 random cases' barriers by over 0.1 eV: one down by 0.4 eV (53%), and four up by 8 to 14%. Another learned potential led DFT to a barrier over 0.1 eV lower in 2 of 27 (by 4 to 5%), and to such a deeper minimum in 1 of 28 (by 7% of its binding). Cells about twice as large moved 10 barriers by 0.05 eV on average (1.5% of their mean, but 45% of the smallest), and their binding energies by up to 7%, though the cases that depend most on the k-mesh weren't among them. In 4 cases VASP, on the same structures, differed by up to 0.02 eV in the barrier (at most 8%) and up to 0.13 eV in the binding energy (29% of that one).", "definitions": "A minimum counts if the guest has pulled none of the sheet's atoms from its place, or else only where no other was found. A landing is the lowest such one that an atom dropped from that side relaxed into, which can lie within the sheet, or at which the proposed paths stopped at over 0.5 Å from the middle on that side, if the way from there has the same top. A barrier is the path's top over that landing, so it leaves out the energy to get away again afterwards. The binding energy is the free atom's and the empty sheet's, less that of the deepest minimum that counts, which needn't lie on the path. A height is over the sheet's middle plane, as that lies about the atom. The solid metal is Mn started in its antiferromagnetic γ form, which in r²SCAN+rVV10 slides to bcc.", "empty_sheet": {"cell": "B36N36", "unstrained_lattice_constant_A": 2.499, "faces_are_alike": true, "widest_straight_channel_radius_to_the_nuclei_A": 1.44, "buckling_A": 0.01, "cell_moment_muB": {"r²SCAN+rVV10": 0.0, "HSE06+rVV10": 0.0, "rev-vdW-DF2": 0.0, "RPBE": 0.0}, "highest_filled_and_lowest_empty_level_from_the_upper_vacuum_eV": {"r²SCAN+rVV10": [-6.04, -0.84], "HSE06+rVV10": [-6.58, -1.03]}}, "free_atom_moment_muB": {"r²SCAN+rVV10": 5.0, "HSE06+rVV10": 5.0, "rev-vdW-DF2": 5.0, "RPBE": 5.0}, "outcome": "In r²SCAN+rVV10 the cell's moment is 5 μB at the upper landing and 3 at the top, so the barrier assumes that the spin changes freely on the way.", "energies": {"barrier_from_above_eV": {"r²SCAN+rVV10": 6.21, "HSE06+rVV10": 7.31, "rev-vdW-DF2": 5.76, "RPBE": 5.92}, "binding_energy_eV": {"r²SCAN+rVV10": 0.17, "HSE06+rVV10": 0.18, "rev-vdW-DF2": 0.16, "RPBE": -0.07}, "top_over_the_free_atom_eV": {"r²SCAN+rVV10": 6.04, "HSE06+rVV10": 7.13, "rev-vdW-DF2": 5.59, "RPBE": 5.99}, "deepest_minimum_over_the_solid_metal_eV": {"r²SCAN+rVV10": 3.29}, "top_over_the_solid_metal_eV": {"r²SCAN+rVV10": 9.5}}, "agreement": {"barrier_from_above": "The 4 functionals span 1.55 eV (25% of r²SCAN+rVV10's value), and agree on the sign.", "binding_energy": "The 4 functionals span 0.25 eV (147% of r²SCAN+rVV10's value), and differ in sign.", "top_over_the_free_atom": "The 4 functionals span 1.54 eV (25% of r²SCAN+rVV10's value), and agree on the sign."}, "rates": {"about": "log₁₀ of the passages a second of an atom at the upper landing, by Arrhenius's law with an assumed, and not calculated, attempt frequency of 10¹³ per second. It leaves out getting away on the far side, and the atom's leaving by easier ways.", "at_100_C": {"r²SCAN+rVV10": -70.9, "HSE06+rVV10": -85.7, "rev-vdW-DF2": -64.8, "RPBE": -67.0, "spread_in_decades": 20.9}, "at_400_C": {"r²SCAN+rVV10": -33.5, "HSE06+rVV10": -41.7, "rev-vdW-DF2": -30.1, "RPBE": -31.3, "spread_in_decades": 11.6}}, "landing_from_above": {"height_A": 3.44, "nearest_neighbours_A": {"B": [3.72, 3.75, 3.75], "N": [3.73, 3.73, 3.76]}, "guest_hirshfeld_moment_muB": 5.01, "guest_bader_charge_e": 0.05, "largest_move_of_a_sheet_atom_A": 0.04, "cell_moment_muB": {"r²SCAN+rVV10": 5.0, "HSE06+rVV10": 5.0, "rev-vdW-DF2": 5.0, "RPBE": 5.0}, "highest_filled_and_lowest_empty_level_from_the_upper_vacuum_eV": {"r²SCAN+rVV10": [-4.47, -2.68], "HSE06+rVV10": [-4.64, -1.48]}}, "top_of_the_path": {"height_A": -0.31, "nearest_neighbours_A": {"N": [1.78, 1.8, 1.91], "B": [2.09, 2.37, 2.4]}, "guest_hirshfeld_moment_muB": 2.83, "guest_bader_charge_e": 1.23, "sheet_bonds_opened": ["B–N from 1.44 to 3.52 Å", "B–N from 1.44 to 3.15 Å"], "largest_move_of_a_sheet_atom_A": 2.29, "cell_moment_muB": {"r²SCAN+rVV10": 3.0, "HSE06+rVV10": 3.0, "rev-vdW-DF2": 3.0, "RPBE": 3.0}, "highest_filled_and_lowest_empty_level_from_the_upper_vacuum_eV": {"r²SCAN+rVV10": [-4.43, -3.38], "HSE06+rVV10": [-4.92, -2.95]}, "energy_of_bending_the_sheet_alone_eV": 11.91}, "path": {"about": "From above to below, in r²SCAN+rVV10. Energies count from the landing from above, and the images' include the smearing's entropy.", "steps": [{"minimum_eV": 0.0, "height_A": 3.44, "nearest_neighbours_A": {"B": [3.72, 3.75, 3.75], "N": [3.73, 3.73, 3.76]}}, {"hop": "climbed", "top_eV": 6.21, "images_height_A": [3.44, 2.26, 1.54, 1.14, -0.31, -1.69, -2.37, -3.58, -3.44], "images_eV": [0.0, 0.62, 4.89, 5.08, 6.21, 5.3, 0.54, 0.0, 0.0], "images_cell_moment_muB": [5.0, 5.0, 5.0, 5.0, 3.0, 5.0, 5.0, 5.0, 5.0]}, {"minimum_eV": 0.0, "height_A": -3.44, "nearest_neighbours_A": {"B": [3.72, 3.75, 3.75], "N": [3.73, 3.73, 3.76]}}], "higher_paths_tops_eV": [6.25]}, "structures": {"about": "Cartesian positions in Å, from r²SCAN+rVV10, of the guest and of 24 of the sheet's atoms about its way.", "cell": [[14.996, 0.0, 0.0], [-7.498, 12.987, 0.0], [0.0, 0.0, 14.0]], "empty": ["B 0.00 1.44 0.00", "N 1.25 0.72 0.00", "B -1.25 3.61 0.00", "N 0.00 2.89 0.00", "N -1.25 5.05 0.00", "B 2.50 -2.89 0.00", "B 1.25 -0.72 0.00", "N 2.50 -1.44 0.00", "B 2.50 1.44 0.00", "N 3.75 0.72 0.00", "B 1.25 3.61 0.00", "N 2.50 2.89 0.00", "N 1.25 5.05 0.00", "B 3.75 -0.72 0.00", "N -3.75 0.72 0.00", "B -2.50 -2.89 0.00", "B -3.75 -0.72 0.00", "N -2.50 -1.44 0.00", "B -2.50 1.44 0.00", "N -1.25 0.72 0.00", "N -2.50 2.89 0.00", "B 0.00 -2.89 0.00", "B -1.25 -0.72 0.00", "N 0.00 -1.44 0.00"], "landing_from_above": ["Mn 0.01 0.06 3.42", "B 0.00 1.44 -0.03", "N 1.25 0.72 -0.03", "B -1.25 3.61 -0.01", "N 0.00 2.89 -0.02", "N -1.25 5.05 0.00", "B 2.50 -2.89 0.00", "B 1.25 -0.72 -0.03", "N 2.50 -1.44 -0.01", "B 2.50 1.44 -0.02", "N 3.75 0.72 -0.01", "B 1.25 3.61 -0.01", "N 2.50 2.89 -0.01", "N 1.25 5.05 0.00", "B 3.75 -0.72 -0.01", "N -3.75 0.72 0.00", "B -2.50 -2.89 0.00", "B -3.75 -0.72 0.00", "N -2.50 -1.44 -0.01", "B -2.50 1.44 -0.01", "N -1.25 0.72 -0.03", "N -2.50 2.89 -0.01", "B 0.00 -2.89 -0.01", "B -1.25 -0.72 -0.03", "N 0.00 -1.44 -0.03"], "top_of_the_path": ["Mn 0.22 1.54 0.17", "B 0.22 2.14 2.17", "N 1.42 0.62 -0.77", "B -1.31 3.71 0.66", "N -0.01 3.17 1.14", "N -1.28 5.10 0.35", "B 2.51 -2.93 -0.31", "B 1.30 -0.79 -0.59", "N 2.54 -1.50 -0.42", "B 2.54 1.38 -0.29", "N 3.79 0.69 -0.21", "B 1.26 3.68 0.46", "N 2.42 2.84 0.11", "N 1.25 5.08 0.24", "B 3.77 -0.76 -0.29", "N -3.76 0.71 0.09", "B -2.50 -2.90 -0.23", "B -3.75 -0.73 -0.07", "N -2.51 -1.47 -0.22", "B -2.51 1.43 0.15", "N -1.34 0.68 -0.15", "N -2.49 2.88 0.43", "B 0.00 -2.90 -0.37", "B -1.26 -0.74 -0.31", "N 0.00 -1.46 -0.48"]}, "run_times": ["relaxation with r²SCAN+rVV10 in our DFT code (2 atoms): 4 s on 8 vCPUs (AMD EPYC).", "starting structures, relaxed by the learned potential PET-MAD-S 1.6 (72 atoms): 69 s on 4 vCPUs (AMD EPYC).", "r²SCAN+rVV10 relaxations in our DFT code, with searches for lower electronic states, 8 runs (72 to 73 atoms): 25 to 419 s each on 16 vCPUs (AMD EPYC).", "a search for resting places and paths, by the learned potential PET-MAD-S 1.6 (73 atoms): 1,147 s on 8 vCPUs (AMD EPYC).", "r²SCAN+rVV10 climbing elastic band in our DFT code, with a search for lower electronic states at its top, 3 runs (73 atoms): 725 to 1,615 s each on 16 vCPUs (AMD EPYC).", "single points in our DFT code, with searches for lower electronic states, by r²SCAN+rVV10, rev-vdW-DF2, RPBE, 4 runs (1 to 73 atoms): 64 to 214 s each on 16 vCPUs (AMD EPYC).", "HSE06+rVV10 single point in our DFT code, started from r²SCAN+rVV10's, with searches for lower electronic states, 4 runs (1 to 73 atoms): 12 to 29 s each on one H200.", "single points in our DFT code, with searches for lower electronic states, by r²SCAN+rVV10 (72 atoms): 133 s on 16 vCPUs (AMD EPYC).", "r²SCAN+rVV10 relaxation of the solid metal in our DFT code (2 atoms): 24 s on 8 vCPUs (AMD EPYC)."]}